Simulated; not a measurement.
{"material": "LaSc₀.₂₅In₀.₇₅O₃/La₀.₅Bi₀.₅LuO₃ on La₀.₅Bi₀.₅LuO₃(001)", "family": "junctions of perovskite oxides", "design": {"substrate": "La0.5Bi0.5LuO3", "face": "001", "first": "LaSc0.25In0.75O3", "second": "La0.5Bi0.5LuO3"}, "junction": "LaSc₀.₂₅In₀.₇₅O₃/La₀.₅Bi₀.₅LuO₃ on La₀.₅Bi₀.₅LuO₃(001)", "structure": "perovskite", "substrate": "La₀.₅Bi₀.₅LuO₃", "face": "(001)", "method": {"program": "dft", "version": "0.2.0 for most permittivities and relaxations of superlattices", "settings": "PAW at 520 eV. Each layer is relaxed in r²SCAN as a strained bulk crystal. Its band edges are those of a dielectric-dependent hybrid, which is PBE0 with its share of exact exchange set once to the inverse of the layer's electronic permittivity in r²SCAN. r²SCAN adds the shifts from a finer k-mesh and from spin–orbit coupling. The potentials at the atoms of an r²SCAN superlattice line up the two layers, whose middles are held while the interfaces relax, and the barriers are the mean of its two interfaces'."}, "check_against_measurements": {"summary": "The barrier for holes was compared with five measured junctions (Schafranek et al., 2011; Treske et al., 2015; Baniecki et al., 2017; Kim et al., 2019; Hoffmann et al., 2026), which are too few for a verdict. Two of the five are photoemission values that their authors think 0.3 and 0.4 eV too small, and two more junctions were left out since laboratories disagree. Its mean error was 0.58 eV in a value, more than the measured values' mean size of 0.34 eV, and 0.43 eV in a change between two junctions, which beats predicting no change (0.73 eV) only through one of the five. Two barriers calculated as 1.1 eV were measured as 0.16 and 0.30 eV, and one calculated as −0.54 eV as 0.15 eV. HSE06, which hadn't been chosen beforehand, did better on the same five, with 0.37 eV in a value and 0.16 eV in a change. The barrier for electrons did worse than predicting no change, with a mean error of 1.2 eV on six junctions, whose values were derived from valence offsets and gaps, or from tunnelling fits that their authors call underestimates (Kim et al., 2017 and 2019; Cho et al., 2021). Alloys and the gaps are unchecked.", "properties": {"barrier for holes": {"bar": "missed, with too few cases, an error in a change of 0.43 eV, against a bar of 0.35 and 0.73 for predicting no change, and an error in a value of 0.58 eV, against a bar of 0.17", "least_change_taken_as_resolved": "0.75 eV"}}, "failed": {"barrier for electrons": "an error in a change of 0.83 eV, against a bar of 0.13 and 0.27 for predicting no change"}}, "warnings": "An alloy is one small ordered cell, the interfaces are undoped, and the atoms don't vibrate. Whether a layer could be grown, or would relax its strain, separate or take another structure, is untested. Each bulk layer keeps a centre of inversion, so a ferroelectric is calculated unpolarised. The superlattice's free planes can polarise. In five junctions with a titanate, barring their moves in the plane changed the r²SCAN line-up by up to 0.05 eV. Relaxed in the DFT code's r²SCAN, eleven alloys' lattice constants lay from 0.1% below to 0.8% above the interpolated ones, so an alloy's strains can be out by that much. Two B cations in equal amounts are in rock-salt order, whose gap may be far from a random alloy's. The layers share an AO plane at one interface and a BO₂ plane at the other, and the barriers are the mean of the two. Those planes leave no charge even where the cations' valences differ, so any electron gas is left out.", "definitions": "The barrier for electrons is the second layer's conduction edge less the first's, and that for holes is the first's valence edge less the second's. Of the four methods, the last is the result, and the only one that the check against measurements speaks of. The substrate only sets the lattice in the plane. Strain is positive under tension, against a lattice that in an alloy is interpolated linearly between calculated ones.", "barriers_from_the_first_layer_into_the_second_eV": {"r²SCAN": {"electrons": -0.056, "holes": -0.41}, "HSE06": {"electrons": -0.021, "holes": -0.539}, "dielectric-dependent hybrid": {"electrons": -0.04, "holes": -0.615}, "that hybrid with spin–orbit coupling": {"electrons": -0.714, "holes": -0.65}}, "calculated_alignment": "straddling (type I)", "layers": [{"material": "LaSc₀.₂₅In₀.₇₅O₃", "is_an_ordered_model_of_an_alloy": true, "strains_along_the_cell_vectors_in_the_plane_percent": [1.5, 1.5], "principal_strains_in_the_plane_percent": [1.5, 1.5], "strain_along_the_growth_percent": -1.43, "mean_bonds_A": {"In–O": 2.18, "Sc–O": 2.126}, "mean_B_O_B_angles_degrees": {"in the plane": 146.7, "across the plane": 141.7}, "electronic_permittivity_r2scan": 4.51, "share_of_exact_exchange": 0.222, "orbitals_of_the_edges_r2scan": {"valence": {"O 2p": 0.948, "In 4d": 0.012, "La 5p": 0.026, "La 5d": 0.007}, "conduction": {"O 2s": 0.229, "O 2p": 0.158, "In 5s": 0.313, "Sc 4s": 0.017, "La 5s": 0.02, "La 6s": 0.223, "La 5d": 0.009, "La 4f": 0.024}}, "gap_eV": {"r²SCAN": 4.009, "HSE06": 4.875, "dielectric-dependent hybrid": 5.35, "that hybrid with spin–orbit coupling": 5.35}, "structure_before_relaxing_A": {"symbols": ["O", "O", "O", "O", "O", "O", "O", "O", "O", "O", "O", "O", "In", "In", "In", "Sc", "La", "La", "La", "La"], "cell": [[5.899, 0.0, 0.0], [0.0, 5.899, 0.0], [0.0, 0.0, 8.147046]], "positions": [[1.327275, 1.622225, -0.203661], [4.276775, 1.327275, 0.203661], [1.622225, 4.571725, -0.203661], [4.571725, 4.276775, 0.203661], [0.294971, 0.0, 2.036761], [2.654529, 2.9495, 2.036761], [1.327275, 1.622225, 4.277184], [4.276775, 1.327275, 3.869861], [1.622225, 4.571725, 4.277184], [4.571725, 4.276775, 3.869861], [-0.294971, 0.0, 6.110284], [3.244471, 2.9495, 6.110284], [0.0, 0.0, 0.0], [2.9495, 2.9495, 0.0], [0.0, 0.0, 4.073523], [2.9495, 2.9495, 4.073523], [2.9495, 0.0, 2.036761], [0.0, 2.9495, 2.036761], [2.9495, 0.0, 6.110284], [0.0, 2.9495, 6.110284]]}, "structure_after_relaxing_A": {"symbols": ["O", "O", "O", "O", "O", "O", "O", "O", "O", "O", "O", "O", "In", "In", "In", "Sc", "La", "La", "La", "La"], "cell": [[5.899, 0.0, 0.0], [-0.0, 5.899, 0.0], [-0.001804, -0.006198, 8.102068]], "positions": [[1.162653, 1.779014, 7.621669], [4.115337, 1.163354, 0.468978], [1.781859, 4.729449, 7.63309], [4.734542, 4.113788, 0.480399], [0.667506, 0.259546, 2.029913], [2.307999, 3.19652, 2.059215], [1.220275, 1.784437, 4.49528], [4.116109, 1.210017, 3.595596], [1.781086, 4.682786, 4.506472], [4.676921, 4.108365, 3.606787], [5.22969, -0.265744, 6.072154], [3.589196, 2.696282, 6.042853], [0.0, 0.0, -0.0], [2.9495, 2.9495, -0.0], [-0.000902, -0.003099, 4.051034], [2.948598, 2.946401, 4.051034], [3.020629, -0.281282, 2.037448], [-0.053745, 2.674351, 2.043672], [2.876567, 0.275084, 6.06462], [0.051941, 3.218452, 6.058395]]}}, {"material": "La₀.₅Bi₀.₅LuO₃", "is_an_ordered_model_of_an_alloy": true, "strains_along_the_cell_vectors_in_the_plane_percent": [0.0, 0.0], "principal_strains_in_the_plane_percent": [0.0, 0.0], "strain_along_the_growth_percent": 0.15, "mean_bonds_A": {"Lu–O": 2.222}, "mean_B_O_B_angles_degrees": {"in the plane": 140.3, "across the plane": 139.1}, "electronic_permittivity_r2scan": 4.91, "share_of_exact_exchange": 0.204, "orbitals_of_the_edges_r2scan": {"valence": {"O 2p": 0.777, "Lu 4f": 0.068, "La 4f": 0.007, "Bi 6s": 0.131, "Bi 6p": 0.006}, "conduction": {"O 2s": 0.063, "O 2p": 0.185, "Lu 5d": 0.176, "La 5d": 0.016, "La 4f": 0.025, "Bi 6s": 0.011, "Bi 6p": 0.513}}, "gap_eV": {"r²SCAN": 3.544, "HSE06": 4.316, "dielectric-dependent hybrid": 4.695, "that hybrid with spin–orbit coupling": 3.986}, "structure_before_relaxing_A": {"symbols": ["O", "O", "O", "O", "O", "O", "O", "O", "O", "O", "O", "O", "Lu", "Lu", "Lu", "Lu", "La", "Bi", "La", "Bi"], "cell": [[5.899, 0.0, 0.0], [0.0, 5.899, 0.0], [0.0, 0.0, 8.343]], "positions": [[1.327275, 1.622225, -0.208561], [4.276775, 1.327275, 0.208561], [1.622225, 4.571725, -0.208561], [4.571725, 4.276775, 0.208561], [0.29497, 0.0, 2.08575], [2.65453, 2.9495, 2.08575], [1.327275, 1.622225, 4.380061], [4.276775, 1.327275, 3.962939], [1.622225, 4.571725, 4.380061], [4.571725, 4.276775, 3.962939], [-0.29497, 0.0, 6.25725], [3.24447, 2.9495, 6.25725], [0.0, 0.0, 0.0], [2.9495, 2.9495, 0.0], [0.0, 0.0, 4.1715], [2.9495, 2.9495, 4.1715], [2.9495, 0.0, 2.08575], [0.0, 2.9495, 2.08575], [2.9495, 0.0, 6.25725], [0.0, 2.9495, 6.25725]]}, "structure_after_relaxing_A": {"symbols": ["O", "O", "O", "O", "O", "O", "O", "O", "O", "O", "O", "O", "Lu", "Lu", "Lu", "Lu", "La", "Bi", "La", "Bi"], "cell": [[5.899, 0.0, 0.0], [0.0, 5.899, 0.0], [0.0, 0.0, 8.355694]], "positions": [[1.117727, 1.832975, 7.748599], [4.006561, 1.079207, 0.423899], [1.892439, 4.819793, 7.931795], [4.781273, 4.066025, 0.607096], [0.687646, 0.244612, 2.088924], [2.161443, 3.207096, 2.088924], [1.117727, 1.832975, 4.784943], [4.006561, 1.079207, 3.753948], [1.892439, 4.819793, 4.601747], [4.781273, 4.066025, 3.570751], [5.211354, -0.244612, 6.266771], [3.737557, 2.691904, 6.266771], [-0.0, -0.0, 0.0], [2.9495, 2.9495, 0.0], [-0.0, -0.0, 4.177847], [2.9495, 2.9495, 4.177847], [2.972132, -0.247669, 2.088924], [-0.076093, 2.786364, 2.088924], [2.926868, 0.247669, 6.266771], [0.076093, 3.112636, 6.266771]]}}], "superlattice": {"thicknesses_A": {"La₀.₅Bi₀.₅LuO₃": 23.0, "LaSc₀.₂₅In₀.₇₅O₃": 26.3}, "atoms_held": [1, 3, 6, 8, 11, 14, 17, 20, 23, 26, 29, 31, 34, 36, 39, 42, 45, 48, 51, 53, 56, 59, 63, 66, 70, 73, 76, 79, 82, 85, 89, 92, 95, 98, 102, 105, 108, 111, 115, 118], "structure_before_relaxing_A": {"symbols": ["O", "O", "O", "O", "O", "O", "O", "O", "O", "O", "O", "O", "O", "O", "O", "O", "O", "O", "O", "O", "O", "O", "O", "O", "O", "O", "O", "O", "O", "O", "O", "O", "O", "Lu", "Lu", "Lu", "Lu", "Lu", "Lu", "Lu", "Lu", "Lu", "Lu", "Lu", "La", "La", "La", "Bi", "Bi", "Bi", "La", "La", "Bi", "Bi", "Bi", "O", "O", "O", "O", "O", "O", "O", "O", "O", "O", "O", "O", "O", "O", "O", "O", "O", "O", "O", "O", "O", "O", "O", "O", "O", "O", "O", "O", "O", "O", "O", "O", "O", "O", "O", "O", "O", "O", "O", "In", "In", "In", "In", "In", "In", "In", "In", "In", "In", "Sc", "Sc", "Sc", "La", "La", "La", "La", "La", "La", "La", "La", "La", "La", "La", "La", "La"], "cell": [[5.899, 0.0, 0.0], [0.0, 5.899, 0.0], [-0.005863, -0.020144, 49.309879]], "positions": [[1.111864, 1.812832, 48.702784], [1.117727, 1.832975, 7.748599], [1.117727, 1.832975, 16.104293], [4.006561, 1.079207, 8.779593], [4.006561, 1.079207, 17.135287], [1.886576, 4.79965, 48.88598], [1.892439, 4.819793, 7.931795], [1.892439, 4.819793, 16.287489], [4.781273, 4.066025, 8.96279], [4.781273, 4.066025, 17.318484], [0.687646, 0.244612, 2.088924], [0.687646, 0.244612, 10.444618], [0.687646, 0.244612, 18.800312], [2.161443, 3.207096, 2.088924], [2.161443, 3.207096, 10.444618], [2.161443, 3.207096, 18.800312], [1.117727, 1.832975, 4.784943], [1.117727, 1.832975, 13.140637], [1.117727, 1.832975, 21.496331], [4.006561, 1.079207, 3.753948], [4.006561, 1.079207, 12.109642], [4.006561, 1.079207, 20.465336], [1.892439, 4.819793, 4.601747], [1.892439, 4.819793, 12.957441], [1.892439, 4.819793, 21.313135], [4.781273, 4.066025, 3.570751], [4.781273, 4.066025, 11.926445], [4.781273, 4.066025, 20.282139], [5.211354, 5.654388, 6.266771], [5.211354, 5.654388, 14.622465], [3.737557, 2.691904, 6.266771], [3.737557, 2.691904, 14.622465], [3.737557, 2.691904, 22.978159], [0.0, 0.0, -0.0], [0.0, 0.0, 8.355694], [0.0, 0.0, 16.711388], [2.9495, 2.9495, 8.355694], [2.9495, 2.9495, 16.711388], [0.0, 0.0, 4.177847], [0.0, 0.0, 12.533541], [0.0, 0.0, 20.889235], [2.9495, 2.9495, 4.177847], [2.9495, 2.9495, 12.533541], [2.9495, 2.9495, 20.889235], [2.972132, 5.651331, 2.088924], [2.972132, 5.651331, 10.444618], [2.972132, 5.651331, 18.800312], [5.822907, 2.786364, 2.088924], [5.822907, 2.786364, 10.444618], [5.822907, 2.786364, 18.800312], [2.926868, 0.247669, 6.266771], [2.926868, 0.247669, 14.622465], [0.076093, 3.112636, 6.266771], [0.076093, 3.112636, 14.622465], [0.076093, 3.112636, 22.978159], [1.164006, 1.783662, 24.523277], [1.162202, 1.777464, 32.625345], [1.160398, 1.771266, 40.727413], [4.114886, 1.161804, 25.472654], [4.113082, 1.155606, 33.574722], [4.111278, 1.149408, 41.67679], [4.115337, 1.163354, 0.468978], [1.783212, 4.734097, 24.534698], [1.781408, 4.727899, 32.636766], [1.779604, 4.721701, 40.738834], [4.734091, 4.112238, 25.484075], [4.732287, 4.10604, 33.586143], [4.730483, 4.099842, 41.688211], [4.734542, 4.113788, 0.480399], [0.667055, 0.257996, 27.033589], [0.665251, 0.251798, 35.135657], [0.663447, 0.2456, 43.237725], [2.307548, 3.19497, 27.062891], [2.305744, 3.188772, 35.164959], [2.30394, 3.182574, 43.267027], [1.219824, 1.782887, 29.498956], [1.21802, 1.776689, 37.601024], [1.216216, 1.770491, 45.703092], [4.115658, 1.208467, 28.599272], [4.113854, 1.202269, 36.70134], [4.11205, 1.196071, 44.803408], [1.780635, 4.681236, 29.510148], [1.778831, 4.675038, 37.612216], [1.777027, 4.66884, 45.714284], [4.67647, 4.106815, 28.610463], [4.674666, 4.100617, 36.712531], [4.672862, 4.094419, 44.814599], [5.231043, 5.637904, 22.973762], [5.229239, 5.631706, 31.07583], [5.227435, 5.625508, 39.177898], [5.225631, 5.61931, 47.279966], [3.588745, 2.694732, 31.046529], [3.586941, 2.688534, 39.148597], [3.585137, 2.682336, 47.250665], [-0.000451, -0.00155, 25.003676], [-0.002255, -0.007748, 33.105744], [-0.004059, -0.013946, 41.207812], [2.949049, 2.94795, 25.003676], [2.947245, 2.941752, 33.105744], [2.945441, 2.935554, 41.207812], [2.9495, 2.9495, 0.0], [-0.001353, -0.004649, 29.05471], [-0.003157, -0.010847, 37.156778], [-0.004961, -0.017045, 45.258846], [2.948147, 2.944851, 29.05471], [2.946343, 2.938653, 37.156778], [2.944539, 2.932455, 45.258846], [3.020178, 5.616168, 27.041124], [3.018374, 5.60997, 35.143192], [3.01657, 5.603772, 43.24526], [5.844804, 2.672801, 27.047348], [5.843, 2.666603, 35.149416], [5.841196, 2.660405, 43.251484], [2.87792, 0.279732, 22.966228], [2.876116, 0.273534, 31.068296], [2.874312, 0.267336, 39.170364], [2.872508, 0.261138, 47.272432], [0.05149, 3.216902, 31.062071], [0.049686, 3.210704, 39.164139], [0.047882, 3.204506, 47.266207]]}, "structure_after_relaxing_A": {"symbols": ["O", "O", "O", "O", "O", "O", "O", "O", "O", "O", "O", "O", "O", "O", "O", "O", "O", "O", "O", "O", "O", "O", "O", "O", "O", "O", "O", "O", "O", "O", "O", "O", "O", "Lu", "Lu", "Lu", "Lu", "Lu", "Lu", "Lu", "Lu", "Lu", "Lu", "Lu", "La", "La", "La", "Bi", "Bi", "Bi", "La", "La", "Bi", "Bi", "Bi", "O", "O", "O", "O", "O", "O", "O", "O", "O", "O", "O", "O", "O", "O", "O", "O", "O", "O", "O", "O", "O", "O", "O", "O", "O", "O", "O", "O", "O", "O", "O", "O", "O", "O", "O", "O", "O", "O", "O", "In", "In", "In", "In", "In", "In", "In", "In", "In", "In", "Sc", "Sc", "Sc", "La", "La", "La", "La", "La", "La", "La", "La", "La", "La", "La", "La", "La"], "cell": [[5.899, 0.0, 0.0], [0.0, 5.899, 0.0], [-0.005863, -0.020144, 49.309879]], "positions": [[1.178472, 1.772233, 48.765373], [1.117727, 1.832975, 7.748599], [1.122903, 1.83427, 16.09961], [4.006561, 1.079207, 8.779593], [4.019177, 1.091454, 17.141361], [1.804385, 4.735638, 48.868175], [1.892439, 4.819793, 7.931795], [1.89574, 4.822843, 16.286064], [4.781273, 4.066025, 8.96279], [4.779238, 4.075956, 17.321104], [0.687522, 0.230529, 2.120785], [0.687646, 0.244612, 10.444618], [0.703891, 0.257127, 18.794156], [2.159787, 3.229473, 2.080946], [2.161443, 3.207096, 10.444618], [2.159601, 3.210317, 18.801757], [1.114654, 1.829146, 4.790521], [1.117727, 1.832975, 13.140637], [1.141751, 1.836862, 21.536592], [3.983126, 1.066056, 3.757777], [4.006561, 1.079207, 12.109642], [4.037489, 1.105987, 20.45639], [1.872051, 4.805278, 4.614451], [1.892439, 4.819793, 12.957441], [1.935482, 4.85693, 21.287636], [4.759931, 4.07797, 3.534341], [4.781273, 4.066025, 11.926445], [4.787193, 4.083949, 20.28232], [5.202292, 5.650855, 6.271806], [5.211354, 5.654388, 14.622465], [3.738007, 2.694347, 6.261808], [3.737557, 2.691904, 14.622465], [3.720974, 2.681646, 22.976188], [0.012793, 0.063458, 0.056074], [0.0, 0.0, 8.355694], [0.006545, 0.005031, 16.710484], [2.9495, 2.9495, 8.355694], [2.947838, 2.952805, 16.713212], [-0.012898, 0.003715, 4.188597], [0.0, 0.0, 12.533541], [0.026957, 0.012014, 20.875191], [2.944306, 2.945701, 4.174121], [2.9495, 2.9495, 12.533541], [2.94641, 2.95982, 20.885], [2.965279, 5.649043, 2.083595], [2.972132, 5.651331, 10.444618], [2.988707, 5.657269, 18.805463], [5.815308, 2.816293, 2.050904], [5.822907, 2.786364, 10.444618], [5.812936, 2.793351, 18.801778], [2.919209, 0.24779, 6.264999], [2.926868, 0.247669, 14.622465], [0.080302, 3.114514, 6.269394], [0.076093, 3.112636, 14.622465], [0.067246, 3.107354, 23.02822], [1.087682, 1.838631, 24.536203], [1.162202, 1.777464, 32.625345], [1.160046, 1.775906, 40.730751], [4.092422, 1.154509, 25.473446], [4.113082, 1.155606, 33.574722], [4.111247, 1.15047, 41.674706], [4.010922, 1.121107, 0.427071], [1.855767, 4.779696, 24.592785], [1.781408, 4.727899, 32.636766], [1.78198, 4.724962, 40.738652], [4.714598, 4.122701, 25.546343], [4.732287, 4.10604, 33.586143], [4.736101, 4.09982, 41.681371], [4.780341, 4.066153, 0.542041], [0.65513, 0.252704, 27.014707], [0.665251, 0.251798, 35.135657], [0.664819, 0.248107, 43.23679], [2.30117, 3.168668, 27.06876], [2.305744, 3.188772, 35.164959], [2.311235, 3.192839, 43.265192], [1.218189, 1.771016, 29.497886], [1.21802, 1.776689, 37.601024], [1.225316, 1.779074, 45.684062], [4.119936, 1.202642, 28.604584], [4.113854, 1.202269, 36.70134], [4.117657, 1.205395, 44.807144], [1.779855, 4.674349, 29.504604], [1.778831, 4.675038, 37.612216], [1.776385, 4.672795, 45.718533], [4.676526, 4.094559, 28.629783], [4.674666, 4.100617, 36.712531], [4.680004, 4.101247, 44.803948], [5.237939, 5.669527, 22.952663], [5.230431, 5.627738, 31.076828], [5.227435, 5.625508, 39.177898], [5.236682, 5.620435, 47.291052], [3.585521, 2.68813, 31.049369], [3.586941, 2.688534, 39.148597], [3.607602, 2.713747, 47.253235], [-0.014731, -0.047984, 24.982473], [-0.002255, -0.007748, 33.105744], [-0.002734, -0.012079, 41.207226], [2.963426, 2.952364, 25.02269], [2.947245, 2.941752, 33.105744], [2.948813, 2.939445, 41.206789], [2.927259, 2.955598, 0.005764], [-0.001758, -0.016602, 29.051172], [-0.003157, -0.010847, 37.156778], [-0.003912, -0.008113, 45.261646], [2.94696, 2.935091, 29.059295], [2.946343, 2.938653, 37.156778], [2.955291, 2.943575, 45.257487], [3.014316, 5.604916, 27.048328], [3.018374, 5.60997, 35.143192], [3.018299, 5.611836, 43.244917], [5.838744, 2.651262, 27.063093], [5.843, 2.666603, 35.149416], [5.851167, 2.665611, 43.244692], [2.937075, 0.253842, 22.976326], [2.877154, 0.267557, 31.069917], [2.874312, 0.267336, 39.170364], [2.890148, 0.27886, 47.274301], [0.04699, 3.211593, 31.062383], [0.049686, 3.210704, 39.164139], [0.062918, 3.221727, 47.231239]]}}, "run_times": ["r²SCAN relaxation of a strained layer in the DFT code, 4 runs (20 atoms): 78 to 211 s each on 16 vCPUs (Intel Xeon).", "r²SCAN bands and permittivity of a strained layer in the DFT code, 2 runs (20 atoms): 113 to 140 s each on 16 vCPUs (AMD EPYC).", "r²SCAN, HSE06, dielectric-dependent hybrid and spin–orbit levels of a strained layer in the DFT code, 2 runs (20 atoms): 233 to 338 s each on 16 vCPUs (AMD EPYC).", "r²SCAN relaxation of the superlattice (120 atoms): 394 s on 16 vCPUs (AMD EPYC)."]}